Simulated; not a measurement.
{"formula": "Ga3AlP4", "space_group": "P-43m", "property": "point defect", "of": {"defect": "Si on Ga's site"}, "method": {"name": "r²SCAN supercell at one k-point, searched from several starting structures in PBEsol, corrected for its size, and set against HSE06's band edges, with the energies of the states that are stable or nearly so from a larger supercell of 96 atoms", "program": "VASP 6.6.1, with our DFT code for the band edges and the permittivity, and pydefect 0.10.1 for the correction", "known_error": "Twenty donors' levels were 0.15 eV from measured ones on average, but the seven deeper than 0.1 eV were 0.4 off and the worst 1.4; formation energies were 0.5 eV off for Schottky and Frenkel pairs, nearly all in halides, and a like calculation of neutral oxygen vacancies was 0.8 eV off; those tests had no larger supercell."}, "notes": ["Charges from +1 to −1 were calculated, in a supercell of 48 atoms whose images lie 9.5 Å apart. There, at one mean-value k-point, away from Γ, VASP relaxed nine defect structures with PBEsol, and then, with r²SCAN, the best at each charge that the defect held. A relaxation stops, often at its first step in the second functional, once it is predicted to gain under 4 meV more in the first or 8 meV in the second, and that gain is counted. One that runs out of steps may have up to 50 meV left. The size correction (after Kumagai and Oba) uses a static permittivity of 10.9.", "The remaining notes are on the crystal's structure and ground state.", "The gap in r²SCAN is typically 20 to 30% too narrow, by our tests."], "structure": {"cell": {"a": 5.46}, "sites": [["Ga", "3c", 0, 0.5, 0.5], ["Al", "1a", 0, 0, 0], ["P", "4e", 0.25, 0.25, 0.25]], "relaxed_in": "r²SCAN", "starting_structure": "an ordered model of a disordered alloy, made by putting other elements into a structure from the Materials Project or the Crystallography Open Database and relaxing it with the learned potential PET-OMat"}, "values": {"host_band_gap_eV": 2.29, "stable_charges": [1, 0], "further_charges_may_be_stable": true, "transition_levels": [{"charges": "+1/0", "above_valence_band_eV": 2.25, "below_conduction_band_eV": 0.04, "kind": "shallow donor"}], "formation_energy_with_fermi_level_at_valence_band_top_eV": {"+1": -0.98, "0": 1.27, "-1": 3.75}, "formation_energy_with_fermi_level_in_mid_gap_eV": 0.16, "growth_for_these_energies": {"favours_the_defect": "most", "chemical_potentials_from_elements_at_0_K_eV": {"Si": 0.0, "Ga": -0.69}, "in_equilibrium_with": ["solid AlP from the Materials Project", "solid SiP from the Materials Project"]}}, "ground_state": {"method": "r²SCAN", "program": "our DFT code", "energy_above_hull_meV_per_atom": 3, "magnetic_order": "none"}, "notes_on_the_results": {"notes": ["Aligned by the mean electrostatic potential, HSE06's valence-band top lies 0.27 eV below r²SCAN's, and its conduction-band bottom 0.13 eV above r²SCAN's, whose gap is 1.89 eV with the supercell's settings. Unless it is said below, a deep level stays put while those edges move, so its depth changes by that edge's shift.", "With r²SCAN, VASP also relaxed the states that are stable or nearly so in a larger supercell, of 96 atoms whose images lie 13.4 Å apart, and corrected them likewise. That changed their energies by +0.01 eV at +1 and −0.06 eV at −1. The results include those changes, while the structures and any other state's energy are the first cell's. Counting from the valence-band top, the first cell alone gave (+1/0) shallow, about 0.039 eV from the conduction-band bottom by a hydrogen-like model.", "The level (+1/0) is shallow: no deeper state of its electron was found by a search that began in PBEsol, and a hydrogen-like model with a calculated band mass of 0.34 free-electron masses binds it by roughly 0.039 eV. No negative state was found to be stable in the gap (though the crossing (+1/−1) lies only 0.07 eV inside the conduction band).", "At a charge of +1, it has 4 P at 2.28 Å, where Ga had 4 P at 2.36 Å.", "At a charge of −1 it or the atoms near it can rearrange, but the best such structure that was found misses being stable by 0.18 eV where it comes nearest: it has 3 P at 2.28 Å and 1 Al at 2.73 Å, where Ga had 4 P at 2.36 Å, and lies 1.2 Å off the site.", "These energies put the crystal 3 meV per atom above its competing phases of other formulas, which is within the functional's error, so it is taken as level with them, which narrows the chemical potentials' range or fixes them.", "At a charge of −1 each of the search's usual starting structures that settled in PBEsol left the extra electrons in its conduction band, which lies too low, or just below it, in an orbital that reaches far from the defect. In the perfect supercell, the best of nine other k-points puts the lowest empty level 0.43 eV higher than the usual one does. So three distorted starting structures were relaxed again at that k-point, whose total energies can't be set against the usual one's. The lowest structure that kept those electrons localised was relaxed in r²SCAN at the usual k-point, and kept them there too. Their orbital's largest share, 32%, is on the added Si.", "With the Fermi level less than 0.98 eV above the valence-band top its energy is below zero, so it would form until it had pushed the Fermi level back.", "A DX centre isn't ruled out, since the search tried only a few distorted starting structures at a charge of −1. Only the nearest neighbours are listed, so longer bonds may be left out."]}, "run_times": {"this_property": ["Our DFT code, r²SCAN single point (8 atoms, 54 k-points): 4 s on 4 vCPUs (AMD EPYC).", "Our DFT code, HSE06 single point with band energies (8 atoms, 54 k-points, bands at 2 k-points): 17 s on 16 vCPUs (AMD EPYC).", "Our DFT code, r²SCAN single point with band energies (8 atoms, 108 k-points, bands at 4 k-points): 5 s on 4 vCPUs (AMD EPYC).", "Our DFT code, r²SCAN DFPT Γ-point phonons, permittivity and Born charges with their ground state (8 atoms, 5×5×5 k-mesh, 5×5×5 k-mesh for the density and further k-points of its own for the field's response): 19 s on 16 vCPUs (AMD EPYC).", "pydefect, finite-size charge corrections, 11 runs: 2 to 3 s each on 4 vCPUs, summing to 28 s.", "Its runs, timed or not, include those on the perfect crystal, and any on an element, but not those behind its hull of competing phases."]}}